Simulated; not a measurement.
{"formula": "In3Te4", "space_group": "R-3m", "property": "lattice thermal conductivity", "of": {"temperature_K": 300}, "method": {"name": "the phonons' Boltzmann equation with three-phonon, four-phonon and isotope scattering but none by electrons, and wave-like tunnelling between branches, on forces from r²SCAN+rVV10", "program": "The DFT code, phono3py 4.13 and FourPhonon 1.3, with our own scripts for the force constants", "known_error": "Our test against measurement left out runs that failed such a check."}, "notes": ["The supercells' electrons are smeared by 0.2 eV, which weakens any anomaly that comes from the Fermi surface.", "Wavevectors q are in the reciprocal axes of the conventional cell.", "The values leave out spin–orbit coupling."], "caution": "Some of these results are doubtful; see the notes after them.", "structure": {"cell": {"a": 4.279, "c": 41.023}, "sites": [["In", "3a", 0, 0, 0], ["In", "6c", 0, 0, 0.4257], ["Te", "6c", 0, 0, 0.1279], ["Te", "6c", 0, 0, 0.2907]], "relaxed_in": "r²SCAN+rVV10", "starting_structure": "a calculated one from the Materials Project"}, "values": {"conductivity_W_per_m_K": null}, "ground_state": {"method": "r²SCAN+rVV10", "program": "dft", "energy_above_hull_meV_per_atom": 23, "magnetic_order": "none"}, "notes_on_the_results": {"notes": ["The conductivity isn't settled, since much of the heat would pass by tunnelling between modes, which this method overestimates in a crystal of weakly bound layers, chains or molecules.", "The solution itself came to 0.55 W/(m K), as a mean over directions. That and the figures below may be far off, and count as no values. The force constants were fitted to the forces in 114 randomly displaced supercells, without the long-range forces of Born charges, which need a gap.", "By direction, the solution came to 0.68 W/(m K) in the plane of a and b, and 0.30 along c. The lowest isn't settled, since much of it is tunnelling between modes, which this method overestimates across weakly bound layers or chains.", "In r²SCAN+rVV10 the crystal has no gap, or one of under 0.1 eV. Heat that electrons carry, which is most of a good metal's, is left out, and so is their scattering of phonons. In our test, InAs, InSb and black phosphorus, whose calculated gaps are under 0.1 eV, came within 13% of their measured conductivities. Cu, TiC and θ-TaN came within 15% of the lattice's part in published calculations that have that scattering, but W was 4 times as high. Al was about 2 to 3.5 times as high as published even without it. TiN, HfN, TaC and NbC, which were checked for their high values, were 4 to 9 times as high as published lattice parts.", "The heat capacity is 1.31 MJ/(m³ K). In displacements as large as classical thermal motion's, the cubic forces are 24% of the harmonic ones. The strongest bonds set that figure, which says little of a loosely held atom. Over all the modes, most of which carry little heat, the phonons' widths are on average 5.4% of their frequencies. Four-phonon collisions make 22% of the scattering of those that carry the heat.", "Half of the heat is carried by phonons below 38 cm⁻¹, and nine tenths below 99, in a spectrum that reaches 157. Half is carried by free paths of over 3.1 nm, in modes that hold 4.4% of the heat capacity. Half is carried by phonons that are faster than 1.3 km/s, and half by those that live longer than 2.4 ps. These medians follow whichever modes still carry the heat, so more scattering can raise them.", "By frequency, in steps of 20 cm⁻¹ from zero, the shares of the heat are 22, 32, 25, 9, 4, 4 and 3%, with 3% above 140. By branch, counted from the lowest at each wavevector, the first 6 carry 14, 18, 17, 9, 7 and 6%, and the other 15 together 28%.", "These are the 8 modes with the largest shares of the heat on this mesh of 1,521 wavevectors, each with its number of equivalent wavevectors, its frequency, speed and lifetime, and their joint share: branch 3 at q = (0, 0, 1/3), ×2, 7 cm⁻¹, 2.4 km/s, 170 ps, 3.9%; branch 1 at q = (1/13, 0, 2/3), ×6, 13 cm⁻¹, 1.4 km/s, 44 ps, 2.0%; branch 2 at q = (1/13, 0, 1/3), ×6, 13 cm⁻¹, 1.7 km/s, 17 ps, 1.7%; branch 3 at q = (0, 0, 2/3), ×2, 13 cm⁻¹, 2.1 km/s, 69 ps, 1.5%; branch 2 at q = (1/13, 0, 2/3), ×6, 14 cm⁻¹, 1.6 km/s, 21 ps, 1.4%; branch 1 at q = (1/13, 0, 1/3), ×6, 11 cm⁻¹, 1.4 km/s, 20 ps, 1.4%; branch 3 at q = (1/13, 0, 0), ×6, 22 cm⁻¹, 2.8 km/s, 3.7 ps, 1.1%; branch 3 at q = (0, 1/13, 1/3), ×6, 23 cm⁻¹, 2.7 km/s, 4.6 ps, 1.1%. The modes nearest Γ also stand for the longer waves that the mesh misses, so their shares, and those of the lowest frequencies, depend on the mesh. The four-phonon rates are sampled at random, so the lifetime and share of a mode that is scattered mostly that way can be far off.", "It would be 27% higher without four-phonon scattering, the same with one isotope of each element, and 4% lower by relaxation times, which treat every collision as resisting the flow. Tunnelling between modes gives 22% of it, or 0.12 W/(m K), which is left out of the shares of the heat above. Tunnelling isn't calculated again for any figure in grains, with one isotope or without four-phonon scattering. In grains of 100 nm, whose walls scatter every phonon, it is 0.51 W/(m K), or 93% as much.", "At 300 K its phonons are strongly damped. Heat then also shifts their frequencies, which is left out, and can change the value by a third or more.", "A separate calculation of its harmonic spectrum, by frozen waves, found no imaginary mode at its own wavevectors."]}, "run_times": {"this_property": ["Drawing of randomly displaced supercells: 1 s on 4 vCPUs (AMD EPYC).", "r²SCAN+rVV10 single point, 118 runs: from 10 s (28 atoms, 18 k-points) to 39 s (35 atoms, 48 k-points) on 16 vCPUs, summing to 40 min.", "phono3py and FourPhonon, phonon Boltzmann transport with three-phonon scattering and randomly sampled four-phonon processes, after a fit of force constants to given forces (7 atoms, 1,521 three-phonon q-points): 4.5 min on 16 vCPUs (AMD EPYC).", "Together these used 12 vCPU-hours."]}}